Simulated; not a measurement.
{"formula": "Sc2IrPdAl4", "space_group": "Amm2", "property": "optical response and colour of a metal", "method": {"name": "r²SCAN", "program": "dft", "known_error": "In our tests on 21 metals, its reflectance near 633 nm missed the measured one by 4 percentage points in the median, but by 19 to 28 in copper, TiN and AuAl₂, and in an earlier test by 38 in VN."}, "notes": ["The spectrum is that of independent particles, without local fields or spin–orbit coupling. The free electrons' damping isn't calculated, but taken as 0.1 eV. The transitions between bands are smeared by 0.1 eV, and their lifetimes, which would smooth peaks and dips, are left out.", "A reflectance is a flat surface's at normal incidence, and the colour is that of its mirror reflection in daylight. They and ε are means over polarisations. The film is free-standing and has that mean ε, and the sunlight is AM1.5G. The sphere is far smaller than the wavelength, and a value for a range is a mean over photon energy.", "The lowest plasmon is taken as the first energy at which ε₁ rises through zero with an ε₂ under 2, or under 5 if that zero is sharp. The strongest peak of energy loss can lie far higher. Over 8 eV ε₁ often grazes zero, so the plasmon can be many eV wide, and another zero could have counted. Its energy hasn't been tested against measurement."], "values": {"unscreened_plasma_energy_of_free_electrons_eV": 4.06, "least_unscreened_plasma_energy_over_polarisations_eV": 3.42, "polarisation_of_plasmon_and_onset": "along b", "lowest_plasmon_eV": 16.22, "interband_onset_eV": null, "reflectance_percent": {"450 nm": 46, "550 nm": 52, "633 nm": 55, "650 nm": 56}, "permittivity_at_633_nm": {"ε1": -2.5, "ε2": 17}, "interband_ε2": {"0.5 eV": 51, "0.75 eV": 35, "1 eV": 30, "1.25 eV": 25, "1.5 eV": 26, "2 eV": 17, "3 eV": 12, "5 eV": 9.6}, "plasmonic_quality_−ε1/ε2_at_633_nm": 0.15, "colour_CIELAB": {"L*": 77, "a*": 1, "b*": 7, "C*": 7}, "sunlight_absorbed_by_an_opaque_piece_percent": 42, "daylight_through_a_10_nm_film_percent": 29, "width_of_hyperbolic_range_eV": 0.0, "absorption_of_a_small_sphere_in_water_um2_per_um3": {"400 to 700 nm": 19, "700 to 1350 nm": 5.5}, "mean_interband_ε2_from_800_to_2500_nm": 32}, "structure": {"cell": {"a": 6.87, "b": 4.154, "c": 9.654}, "sites": [["Sc", "2a", 0, 0, 0], ["Sc", "2b", 0.5, 0, 0.1432], ["Ir", "2a", 0, 0, 0.2813], ["Pd", "2b", 0.5, 0, 0.862], ["Al", "4c", 0.1965, 0, 0.7146], ["Al", "4c", 0.3004, 0, 0.4295]], "relaxed_in": "r²SCAN", "starting_structure": "a calculated one from the Open Quantum Materials Database"}, "ground_state": {"method": "r²SCAN", "program": "dft", "energy_above_hull_meV_per_atom": 40, "magnetic_order": "none"}, "notes_on_the_results": {"notes": ["The free electrons' plasma energy is 4.06 eV (3.4 along a, 4.7 along b and 4.0 along c). The plasmon is given for light polarised along b, where the crystal conducts best. That polarisation's ε₁ first rises through zero at 2.51 eV, but with an ε₂ of 8.2 that is too damped to count as a plasmon. The lowest zero that is sharp, or has little loss, is the plasmon at 16.22 eV.", "For light polarised along b, the ε₂ of the transitions between bands is already over 1 at 0.3 eV, the lowest energy that is looked at, so no onset is given. A clear window, in which it stays under 1 just above the plasmon, is looked for only where the plasmon lies under 5 eV.", "At 633 nm, depending on the polarisation, it reflects 54% along a, 59% along b and 52% along c, a contrast of 6 points by the unrounded values.", "The absorption of a small sphere of it in water has no strong, clear peak between 0.5 and 5 eV, but rises to 51 μm² per μm³ by 5 eV. The sphere's plasmon needs ε₁ near −3.5 and a small ε₂.", "From 2.52 eV to 5.29 eV, ε₁ is negative for one polarisation and positive for another, and that is the widest of several such stretches. But to count as hyperbolic it has to be larger in size than ε₂ in both, and no such range is 0.05 eV wide. Within that stretch it comes nearest at 4.07 eV, where ε is −2.6 + 9.1i along a, 3.0 + 11i along b and 1.7 + 7.6i along c."]}, "run_times": {"this_property": ["r²SCAN single point with independent-particle optics (8 atoms, 480 k-points, 240-point k-mesh for the optics, 98 bands, k·p interpolation between the k-points): 92 s on 4 vCPUs (AMD EPYC)."]}}